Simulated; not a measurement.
{"formula": "YPd2Pb", "space_group": "Fm-3m", "property": "orbital make-up of the electronic states", "method": {"name": "r²SCAN, with Löwdin's projections of the states", "program": "our DFT code", "known_error": "In our tests on 61 crystals, our DFT code and VASP agreed within 0.05 eV on a centre and 1 point on a share nine times in ten, but another choice of orbitals often changes a share by 10 to 60% of itself, and typically moves a centre by 0.1 eV, or by 0.3 for an early metal's d and 0.7 for a metal's p."}, "notes": ["Our DFT code projects the states on free atoms' orbitals, made orthogonal by Löwdin's method, and our own script averages over energy, so counts and shares are approximate.", "A shell's centre is the mean energy of the middle 80% of its filled states, over all its element's atoms, and its marks are the means around their 10% and 90% points. Its count includes its share of the bonds, so a formally empty shell has one too.", "Energies are from the Fermi level, and states are counted down to −12 eV, or −17 for Y 4d, Pb 6s and Pb 6p. A shell may have gaps between its marks, so its centre is a mean and needn't be a level. Weight in a distant band can pull a mark far out, and the centre too.", "Densities of states are of both spins, and are converged to about 5%, except beside narrow peaks and in dips. Those at the Fermi level are averaged over about 0.1 eV, so beside a steep edge they take in its tail.", "The rest of the states lies in shells that aren't named, such as most elements' outer s, or in no orbital, as between the atoms. Most metals' empty p shells aren't projected on, so their neighbours' counts and shares take in part of that weight.", "The d shell of Y is wide enough to take in part of the neighbours' states, so its weight in the filled states and at the Fermi level can be too high.", "These states are calculated without spin–orbit coupling, which would split Pb 6p."], "structure": {"cell": {"a": 6.842}, "sites": [["Y", "4a", 0, 0, 0], ["Pd", "8c", 0.25, 0.25, 0.25], ["Pb", "4b", 0.5, 0.5, 0.5]], "relaxed_in": "r²SCAN", "starting_structure": "a measured one from the Crystallography Open Database"}, "values": {"filled_shells": {"Y 4d": {"electrons_per_atom": 2.0, "centre_eV": -2.76, "lower_mark_eV": -6.4, "upper_mark_eV": -0.4}, "Pd 4d": {"electrons_per_atom": 9.4, "centre_eV": -3.08, "lower_mark_eV": -4.2, "upper_mark_eV": -1.9}, "Pb 6s": {"electrons_per_atom": 1.5, "centre_eV": -9.12, "lower_mark_eV": -9.9, "upper_mark_eV": -3.7}, "Pb 6p": {"electrons_per_atom": 2.9, "centre_eV": -2.94, "lower_mark_eV": -4.9, "upper_mark_eV": -0.5}}, "states_at_the_fermi_level_per_eV_per_atom": 0.46, "mean_states_per_eV_per_atom_in_ranges_from_the_fermi_level": {"−1.5 to 0 eV": 0.55, "−0.3 to 0 eV": 0.47, "0 to 0.3 eV": 0.47, "0 to 1.5 eV": 0.33}, "shares_at_the_fermi_level_percent": {"Pb 6p": 31, "Y 4d": 29, "Pd 4d": 29, "Pb 6s": 2, "the rest": 9}, "states_at_the_fermi_level_per_eV_per_atom_of_its_element": {"Y 4d": 0.54, "Pd 4d": 0.27, "Pb 6s": 0.041, "Pb 6p": 0.57}}, "ground_state": {"method": "r²SCAN", "program": "our DFT code", "energy_above_hull_meV_per_atom": 11, "magnetic_order": "none"}, "notes_on_the_results": {"notes": ["Within 1.5 eV of the Fermi level the density of states, per eV and atom and averaged over about 0.1 eV, is highest (1.04) at −1.05 eV. It stays above half of that from −1.23 to −0.48 eV. Within 1.5 eV of the Fermi level it is lowest (0.14) at −1.40 eV."]}, "run_times": {"this_property": ["Our DFT code, r²SCAN single point with density of states (4 atoms, 9×9×9 k-mesh, 17×17×17 k-mesh for the density of states): 24 s on 4 vCPUs (Intel Xeon)."]}}